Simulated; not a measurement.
{"material": "amorphous La₀.₈Hf₀.₂O₁.₃₇N₀.₁₅ on Si", "family": "amorphous insulators on silicon, germanium and other cubic channels", "design": {"channel": "Si", "host": "La", "guest": "Hf", "share": 0.2, "nitrogen": 0.1}, "what": "one periodic stack of amorphous La₀.₈Hf₀.₂O₁.₃₇N₀.₁₅ and Si(001), with two interfaces", "formula": "Hf8La32N8O68Si88", "method": "A stack is periodic, with two abrupt interfaces on Si(001), and has no native oxide, interlayer, hydrogen or fixed charge. The insulator has just enough extra anions to take the electrons of the faces' cut bonds. The insulator was melted and quenched between the faces by the learned potential PET-MAD, with every mass set to 25 u, under restraints that keep the channel whole, its back bonds free of anions, the anions apart and the film unpolarised. Then r²SCAN relaxed it for up to about eight steps at one k-point, with the channel's inner planes held, and lined up the two sides by the potentials at their atoms. The insulator's edges are medians over 6 cells of the glass alone, which PET-MAD quenched and r²SCAN relaxed. They are from PBE0 with 1/ε∞ of exact exchange, in one snapshot of PET-MAD's zero-point and 300 K vibrations. The channel's edges are HSE06's at r²SCAN's lattice, with the valence edge raised as spin–orbit coupling raises r²SCAN's. The code is our DFT code, but for the channel's lattice and spin–orbit shift and the glass's ε∞, which are VASP's.", "check_against_measurements": {"summary": "This method failed its check, against internal photoemission from one group on 12 channels and photoemission from seven groups on silicon. Between channels, a change in the insulator's conduction edge over the channel's valence edge was 0.68 eV off (root mean square), where 0.5 was allowed and predicting no change gives 0.70. A change of insulator was 0.69 eV off for electrons, against 0.64, and 0.87 for holes, against 0.92. Without silica, both were about twice as far off as predicting no change. Against internal photoemission, the conduction edges of insulators other than silica lay 0.5 eV too low on silicon, on average, and 0.5 eV too high on germanium. Barriers for holes were 0.7 eV too high on average, and Al₂O₃'s and HfO₂'s on silicon 0.9 to 2.3 eV too high. Nine of the alloy channels weren't compared, SiGe among them. The channel's gap, which the barrier for electrons subtracts, is unchecked, as are the density, the permittivity and the bonds.", "properties": {}}, "caveats": ["The potential feels no long-range field, and it sets where the ions near the interface end up, and so the interface's dipole. Melting eight pairs again in r²SCAN moved their mean barriers by up to 0.7 eV, and the standard errors leave that out.", "A stack has a gap if r²SCAN gives it over 0.3 eV at its one k-point. The others are averaged in, and the mean is unsound if they are the majority.", "By our own rule, a cell is partly crystallised if its cations' strongest Bragg peak is over half a perfect crystal's. Glassy ones have 0.15 to 0.4 of it, and some lie between.", "The hybrid's gaps of these glasses can miss those of real films by about 2 eV either way. Silica's is 9.9 eV against a measured 8.9 (Afanas'ev and Stesmans, 2000)."], "against_photoemission": "This very pair wasn't compared. In the check's AlLaO₃ on Si, the insulator's conduction edge over the channel's valence edge is within 0.1 eV of one group's measured value, and the barrier for holes is 0.36 eV above what follows from that group's gap of the insulator. In the check's LaLuO₃ on Si, the insulator's conduction edge over the channel's valence edge is 0.12 eV below one group's measured value, and the barrier for holes is 0.21 eV above what follows from that group's gap of the insulator. In the check's LaScO₃ on Si, the insulator's conduction edge over the channel's valence edge is 0.18 eV below one group's measured value, and the barrier for holes is within 0.1 eV of what follows from that group's gap of the insulator. Nitrogen moves the valence edge, and this design may miss by another amount.", "this_stack": {"electron_barrier_ev": 1.707, "hole_barrier_ev": 1.257, "r2scan_gap_at_one_k_point_ev": 0.009}, "mean_of_all_stacks": {"electron_barrier_ev": 1.389, "hole_barrier_ev": 1.575, "percent_with_a_gap": 70.0}, "partly_crystallised": false, "strongest_bragg_peak_of_the_cations": 0.371, "mean_atom_of_the_channel_faces": {"bonds_to_insulator_anions": 1.875, "bonds_to_insulator_cations": 0.0, "bonds_along_the_face": 0.125, "share_with_under_four_bonds": 0.0}, "largest_force_left_ev_angstrom": 0.113, "quench_ps": 13.8, "structure_from_learned_potential": {"lattice_angstrom": [[10.88, 0.0, 0.0], [0.0, 10.88, 0.0], [0.0, 0.0, 31.635]], "sites_fractional": [["Si", 0.0209, 0.0148, 0.424], ["Si", 0.2304, 0.2237, 0.4283], ["Si", 0.0045, 0.5232, 0.4333], ["Si", 0.2258, 0.7204, 0.4369], ["Si", 0.5313, 0.0053, 0.4315], ["Si", 0.7412, 0.2075, 0.4294], ["Si", 0.5278, 0.5273, 0.4345], ["Si", 0.7245, 0.7467, 0.4336], ["Si", 0.1193, 0.3762, 0.3902], ["Si", 0.3834, 0.1197, 0.3896], ["Si", 0.1353, 0.8677, 0.3884], ["Si", 0.3747, 0.6229, 0.3921], ["Si", 0.6313, 0.3729, 0.3928], ["Si", 0.8802, 0.1223, 0.3818], ["Si", 0.6218, 0.8704, 0.3843], ["Si", 0.872, 0.6361, 0.3903], ["Si", 0.0021, 0.2552, 0.343], ["Si", 0.2557, 0.9985, 0.345], ["Si", 0.0003, 0.7521, 0.345], ["Si", 0.2506, 0.4984, 0.3465], ["Si", 0.5022, 0.2532, 0.3465], ["Si", 0.7495, 0.9959, 0.3425], ["Si", 0.4934, 0.7457, 0.3443], ["Si", 0.7525, 0.5002, 0.3468], ["Si", 0.125, 0.125, 0.3009], ["Si", 0.375, 0.375, 0.3009], ["Si", 0.125, 0.625, 0.3009], ["Si", 0.375, 0.875, 0.3009], ["Si", 0.625, 0.125, 0.3009], ["Si", 0.875, 0.375, 0.3009], ["Si", 0.625, 0.625, 0.3009], ["Si", 0.875, 0.875, 0.3009], ["Si", 0.0, 0.0, 0.2579], ["Si", 0.25, 0.25, 0.2579], ["Si", 0.0, 0.5, 0.2579], ["Si", 0.25, 0.75, 0.2579], ["Si", 0.5, 0.0, 0.2579], ["Si", 0.75, 0.25, 0.2579], ["Si", 0.5, 0.5, 0.2579], ["Si", 0.75, 0.75, 0.2579], ["Si", 0.125, 0.375, 0.2149], ["Si", 0.375, 0.125, 0.2149], ["Si", 0.125, 0.875, 0.2149], ["Si", 0.375, 0.625, 0.2149], ["Si", 0.625, 0.375, 0.2149], ["Si", 0.875, 0.125, 0.2149], ["Si", 0.625, 0.875, 0.2149], ["Si", 0.875, 0.625, 0.2149], ["Si", 0.0, 0.25, 0.172], ["Si", 0.25, 0.0, 0.172], ["Si", 0.0, 0.75, 0.172], ["Si", 0.25, 0.5, 0.172], ["Si", 0.5, 0.25, 0.172], ["Si", 0.75, 0.0, 0.172], ["Si", 0.5, 0.75, 0.172], ["Si", 0.75, 0.5, 0.172], ["Si", 0.125, 0.125, 0.129], ["Si", 0.375, 0.375, 0.129], ["Si", 0.125, 0.625, 0.129], ["Si", 0.375, 0.875, 0.129], ["Si", 0.625, 0.125, 0.129], ["Si", 0.875, 0.375, 0.129], ["Si", 0.625, 0.625, 0.129], ["Si", 0.875, 0.875, 0.129], ["Si", 0.9939, 0.0009, 0.0848], ["Si", 0.2479, 0.2554, 0.086], ["Si", 0.9979, 0.4985, 0.0859], ["Si", 0.2469, 0.7504, 0.0858], ["Si", 0.5027, 0.9978, 0.0861], ["Si", 0.7504, 0.2508, 0.0835], ["Si", 0.4953, 0.498, 0.0859], ["Si", 0.7471, 0.7582, 0.0872], ["Si", 0.1218, 0.3768, 0.0409], ["Si", 0.3772, 0.1276, 0.0467], ["Si", 0.1152, 0.8698, 0.0432], ["Si", 0.3646, 0.6186, 0.043], ["Si", 0.6193, 0.376, 0.0417], ["Si", 0.8683, 0.1199, 0.0379], ["Si", 0.6257, 0.8766, 0.0406], ["Si", 0.868, 0.6282, 0.0467], ["Si", 0.0277, 0.2202, 0.9995], ["Si", 0.2491, 0.0023, 0.0065], ["Si", 0.9938, 0.7335, 0.9987], ["Si", 0.2158, 0.5249, 0.9944], ["Si", 0.5072, 0.2323, 0.9991], ["Si", 0.7151, 0.0247, 0.9903], ["Si", 0.5345, 0.7016, 0.0087], ["Si", 0.7022, 0.553, 0.0079], ["N", 0.7155, 0.041, 0.6541], ["O", 0.3854, 0.4779, 0.7927], ["La", 0.7818, 0.1491, 0.5924], ["O", 0.7311, 0.7044, 0.8532], ["La", 0.3467, 0.3737, 0.893], ["O", 0.7035, 0.9834, 0.5451], ["N", 0.5534, 0.4424, 0.8706], ["Hf", 0.0694, 0.0604, 0.6669], ["O", 0.8191, 0.2304, 0.4744], ["O", 0.2996, 0.1422, 0.8853], ["La", 0.1359, 0.0496, 0.9203], ["O", 0.8572, 0.3511, 0.5624], ["O", 0.9677, 0.7454, 0.6882], ["O", 0.9383, 0.4756, 0.4763], ["La", 0.0322, 0.4558, 0.9085], ["O", 0.1613, 0.1659, 0.5447], ["O", 0.151, 0.4506, 0.5423], ["N", 0.9776, 0.466, 0.6639], ["O", 0.0859, 0.9473, 0.79], ["Hf", 0.5829, 0.7433, 0.6579], ["La", 0.3592, 0.3778, 0.5299], ["O", 0.1997, 0.044, 0.6222], ["N", 0.6544, 0.0891, 0.4497], ["N", 0.3584, 0.1197, 0.7749], ["La", 0.3296, 0.245, 0.7147], ["O", 0.3987, 0.9844, 0.5651], ["La", 0.6894, 0.8347, 0.7858], ["O", 0.7502, 0.9693, 0.9433], ["O", 0.6309, 0.5744, 0.6723], ["La", 0.9804, 0.8334, 0.8454], ["O", 0.9003, 0.7696, 0.7732], ["La", 0.635, 0.7777, 0.5501], ["O", 0.1901, 0.6665, 0.6033], ["O", 0.9369, 0.988, 0.7091], ["La", 0.1764, 0.5357, 0.8046], ["O", 0.9965, 0.5879, 0.8513], ["La", 0.7084, 0.7557, 0.9221], ["O", 0.4502, 0.299, 0.9572], ["O", 0.6615, 0.0846, 0.752], ["La", 0.8115, 0.4856, 0.8243], ["O", 0.4893, 0.4754, 0.4807], ["O", 0.4843, 0.7757, 0.779], ["O", 0.3264, 0.3143, 0.6018], ["La", 0.7026, 0.414, 0.5102], ["O", 0.1369, 0.1125, 0.9961], ["Hf", 0.8245, 0.8951, 0.6619], ["O", 0.0548, 0.2379, 0.7656], ["O", 0.4929, 0.7495, 0.6017], ["La", 0.77, 0.4707, 0.6188], ["O", 0.9218, 0.0876, 0.5347], ["La", 0.5563, 0.227, 0.8019], ["La", 0.6532, 0.3673, 0.9249], ["La", 0.4665, 0.1628, 0.6026], ["O", 0.736, 0.7782, 0.6204], ["O", 0.1501, 0.883, 0.5517], ["O", 0.5388, 0.3179, 0.7311], ["La", 0.303, 0.7399, 0.9212], ["O", 0.7057, 0.8044, 0.7054], ["O", 0.5142, 0.717, 0.9582], ["Hf", 0.7907, 0.0122, 0.4917], ["O", 0.1558, 0.3681, 0.855], ["O", 0.7746, 0.2568, 0.8139], ["La", 0.8726, 0.111, 0.7726], ["O", 0.1768, 0.9391, 0.6998], ["O", 0.9204, 0.7685, 0.9567], ["O", 0.1185, 0.2333, 0.6836], ["O", 0.7334, 0.5506, 0.9569], ["O", 0.4189, 0.7862, 0.6838], ["La", 0.477, 0.0301, 0.9133], ["O", 0.4691, 0.1333, 0.6753], ["La", 0.4782, 0.5282, 0.7323], ["O", 0.141, 0.8526, 0.8913], ["La", 0.1174, 0.3391, 0.6112], ["O", 0.7477, 0.8248, 0.4776], ["O", 0.9988, 0.2508, 0.9505], ["O", 0.9894, 0.1722, 0.6159], ["O", 0.6005, 0.1639, 0.8755], ["O", 0.0095, 0.0773, 0.8623], ["Hf", 0.649, 0.179, 0.6937], ["O", 0.8011, 0.9703, 0.83], ["Hf", 0.0442, 0.843, 0.7389], ["O", 0.6352, 0.6298, 0.4495], ["Hf", 0.9851, 0.3435, 0.716], ["N", 0.3052, 0.951, 0.9608], ["O", 0.2974, 0.6117, 0.8612], ["La", 0.3058, 0.8525, 0.6155], ["N", 0.6089, 0.1316, 0.9784], ["La", 0.18, 0.1501, 0.817], ["O", 0.1213, 0.1196, 0.4443], ["O", 0.8423, 0.372, 0.8887], ["Hf", 0.0643, 0.0337, 0.573], ["La", 0.2944, 0.9857, 0.5037], ["O", 0.1158, 0.6183, 0.4502], ["O", 0.2761, 0.2683, 0.4744], ["La", 0.8142, 0.141, 0.8791], ["La", 0.1458, 0.6115, 0.676], ["O", 0.4866, 0.8287, 0.8859], ["O", 0.828, 0.2565, 0.7139], ["N", 0.2454, 0.4923, 0.9442], ["O", 0.6703, 0.2908, 0.6384], ["La", 0.8247, 0.6115, 0.7193], ["O", 0.6747, 0.5808, 0.7729], ["O", 0.2764, 0.4657, 0.7053], ["O", 0.9581, 0.4807, 0.7592], ["O", 0.9528, 0.9572, 0.4646], ["La", 0.1164, 0.6634, 0.537], ["La", 0.0199, 0.2837, 0.5048], ["O", 0.6973, 0.5705, 0.5573], ["O", 0.9687, 0.9435, 0.6233], ["O", 0.4703, 0.9335, 0.4709], ["O", 0.1761, 0.7153, 0.7478], ["La", 0.3541, 0.9048, 0.7455], ["La", 0.5004, 0.631, 0.8383], ["O", 0.1066, 0.6349, 0.9885], ["O", 0.5575, 0.2911, 0.5478], ["O", 0.2591, 0.7635, 0.485]]}, "structure_after_r2scan": {"lattice_angstrom": [[10.88, 0.0, 0.0], [0.0, 10.88, 0.0], [0.0, 0.0, 31.635]], "sites_fractional": [["Si", 0.0235, 0.0163, 0.4234], ["Si", 0.225, 0.2315, 0.4261], ["Si", 0.0066, 0.5199, 0.4309], ["Si", 0.2264, 0.7183, 0.4354], ["Si", 0.5351, 0.0065, 0.43], ["Si", 0.7443, 0.2093, 0.4292], ["Si", 0.5299, 0.5286, 0.4339], ["Si", 0.7257, 0.7514, 0.4332], ["Si", 0.1172, 0.378, 0.386], ["Si", 0.3833, 0.1239, 0.3897], ["Si", 0.1368, 0.8686, 0.3877], ["Si", 0.3763, 0.6225, 0.3911], ["Si", 0.6337, 0.3748, 0.3923], ["Si", 0.8813, 0.1227, 0.3811], ["Si", 0.6248, 0.872, 0.3823], ["Si", 0.8724, 0.6381, 0.3897], ["Si", 0.001, 0.2538, 0.3416], ["Si", 0.2573, 0.0002, 0.3451], ["Si", 0.0014, 0.7528, 0.3449], ["Si", 0.2519, 0.4999, 0.3453], ["Si", 0.5035, 0.2541, 0.3465], ["Si", 0.7511, 0.9977, 0.3419], ["Si", 0.4945, 0.7462, 0.344], ["Si", 0.7533, 0.5021, 0.3465], ["Si", 0.125, 0.125, 0.3009], ["Si", 0.375, 0.375, 0.3009], ["Si", 0.125, 0.625, 0.3009], ["Si", 0.375, 0.875, 0.3009], ["Si", 0.625, 0.125, 0.3009], ["Si", 0.875, 0.375, 0.3009], ["Si", 0.625, 0.625, 0.3009], ["Si", 0.875, 0.875, 0.3009], ["Si", 0.0, 0.0, 0.2579], ["Si", 0.25, 0.25, 0.2579], ["Si", 0.0, 0.5, 0.2579], ["Si", 0.25, 0.75, 0.2579], ["Si", 0.5, 0.0, 0.2579], ["Si", 0.75, 0.25, 0.2579], ["Si", 0.5, 0.5, 0.2579], ["Si", 0.75, 0.75, 0.2579], ["Si", 0.125, 0.375, 0.2149], ["Si", 0.375, 0.125, 0.2149], ["Si", 0.125, 0.875, 0.2149], ["Si", 0.375, 0.625, 0.2149], ["Si", 0.625, 0.375, 0.2149], ["Si", 0.875, 0.125, 0.2149], ["Si", 0.625, 0.875, 0.2149], ["Si", 0.875, 0.625, 0.2149], ["Si", 0.0, 0.25, 0.172], ["Si", 0.25, 0.0, 0.172], ["Si", 0.0, 0.75, 0.172], ["Si", 0.25, 0.5, 0.172], ["Si", 0.5, 0.25, 0.172], ["Si", 0.75, 0.0, 0.172], ["Si", 0.5, 0.75, 0.172], ["Si", 0.75, 0.5, 0.172], ["Si", 0.125, 0.125, 0.129], ["Si", 0.375, 0.375, 0.129], ["Si", 0.125, 0.625, 0.129], ["Si", 0.375, 0.875, 0.129], ["Si", 0.625, 0.125, 0.129], ["Si", 0.875, 0.375, 0.129], ["Si", 0.625, 0.625, 0.129], ["Si", 0.875, 0.875, 0.129], ["Si", 0.9949, 0.0009, 0.0847], ["Si", 0.2467, 0.2558, 0.086], ["Si", 0.9983, 0.4988, 0.0861], ["Si", 0.2468, 0.7509, 0.0858], ["Si", 0.5026, 0.9987, 0.0861], ["Si", 0.7501, 0.2507, 0.0836], ["Si", 0.4945, 0.4984, 0.086], ["Si", 0.7477, 0.7585, 0.0871], ["Si", 0.1214, 0.3776, 0.0407], ["Si", 0.378, 0.1301, 0.0472], ["Si", 0.1166, 0.8705, 0.0429], ["Si", 0.3635, 0.6186, 0.0431], ["Si", 0.6193, 0.377, 0.0419], ["Si", 0.868, 0.1197, 0.0384], ["Si", 0.6259, 0.8778, 0.0406], ["Si", 0.8712, 0.6298, 0.0471], ["Si", 0.0265, 0.2196, 0.9996], ["Si", 0.25, 0.0059, 0.0064], ["Si", 0.9958, 0.7339, 0.9978], ["Si", 0.2164, 0.5246, 0.9946], ["Si", 0.5073, 0.2336, 0.9991], ["Si", 0.7166, 0.0257, 0.9907], ["Si", 0.5347, 0.7024, 0.0094], ["Si", 0.704, 0.556, 0.0092], ["N", 0.7214, 0.0493, 0.6544], ["O", 0.3797, 0.4806, 0.7907], ["La", 0.8055, 0.1508, 0.5946], ["O", 0.7395, 0.7171, 0.8537], ["La", 0.3501, 0.3807, 0.8926], ["O", 0.7144, 0.9935, 0.545], ["N", 0.5657, 0.457, 0.8699], ["Hf", 0.0813, 0.0661, 0.6657], ["O", 0.8232, 0.2261, 0.4741], ["O", 0.3036, 0.1476, 0.8851], ["La", 0.1386, 0.0554, 0.9199], ["O", 0.8566, 0.3533, 0.5605], ["O", 0.972, 0.7596, 0.6882], ["O", 0.9429, 0.4667, 0.4731], ["La", 0.0323, 0.463, 0.9112], ["O", 0.1899, 0.1451, 0.536], ["O", 0.1542, 0.4479, 0.545], ["N", 0.9835, 0.4746, 0.6647], ["O", 0.0908, 0.9591, 0.7901], ["Hf", 0.5935, 0.7459, 0.6588], ["La", 0.3648, 0.3687, 0.5284], ["O", 0.2111, 0.0395, 0.6209], ["N", 0.6569, 0.0904, 0.4472], ["N", 0.3674, 0.1242, 0.7748], ["La", 0.338, 0.2516, 0.7155], ["O", 0.4212, 0.9697, 0.5655], ["La", 0.6937, 0.8474, 0.786], ["O", 0.7499, 0.9724, 0.9433], ["O", 0.643, 0.5786, 0.6733], ["La", 0.978, 0.838, 0.8469], ["O", 0.9063, 0.7809, 0.7736], ["La", 0.6427, 0.7874, 0.5524], ["O", 0.1976, 0.6628, 0.6047], ["O", 0.9477, 0.0009, 0.7087], ["La", 0.1706, 0.5384, 0.8069], ["O", 0.9981, 0.5948, 0.853], ["La", 0.7066, 0.7592, 0.923], ["O", 0.4502, 0.2956, 0.9565], ["O", 0.671, 0.0897, 0.752], ["La", 0.8069, 0.4951, 0.8275], ["O", 0.4928, 0.4788, 0.4801], ["O", 0.4895, 0.7818, 0.7788], ["O", 0.342, 0.3094, 0.5993], ["La", 0.7089, 0.4176, 0.5109], ["O", 0.1373, 0.1137, 0.9965], ["Hf", 0.8311, 0.9053, 0.6636], ["O", 0.0673, 0.2525, 0.7663], ["O", 0.5029, 0.7416, 0.6029], ["La", 0.7777, 0.4743, 0.6192], ["O", 0.9365, 0.0887, 0.5336], ["La", 0.5642, 0.2308, 0.8025], ["La", 0.6533, 0.375, 0.9254], ["La", 0.487, 0.1616, 0.6024], ["O", 0.7444, 0.7886, 0.621], ["O", 0.1591, 0.8775, 0.5529], ["O", 0.5478, 0.3257, 0.7309], ["La", 0.3016, 0.7434, 0.9227], ["O", 0.7112, 0.8137, 0.7059], ["O", 0.5128, 0.7136, 0.9587], ["Hf", 0.7993, 0.021, 0.4918], ["O", 0.1581, 0.3751, 0.8572], ["O", 0.7806, 0.2647, 0.8146], ["La", 0.8823, 0.1201, 0.775], ["O", 0.185, 0.9447, 0.6986], ["O", 0.9225, 0.7683, 0.9556], ["O", 0.1242, 0.2372, 0.6841], ["O", 0.7363, 0.5549, 0.9583], ["O", 0.4274, 0.7872, 0.6837], ["La", 0.4793, 0.0377, 0.9138], ["O", 0.478, 0.1417, 0.675], ["La", 0.4858, 0.5363, 0.7337], ["O", 0.142, 0.8589, 0.8915], ["La", 0.1445, 0.3636, 0.6186], ["O", 0.75, 0.8301, 0.4765], ["O", 0.9964, 0.2484, 0.9504], ["O", 0.0224, 0.1922, 0.6085], ["O", 0.6028, 0.1718, 0.8757], ["O", 0.0118, 0.0882, 0.862], ["Hf", 0.6573, 0.1867, 0.6945], ["O", 0.8034, 0.9798, 0.8307], ["Hf", 0.0496, 0.8549, 0.7398], ["O", 0.6365, 0.6334, 0.4462], ["Hf", 0.9922, 0.3517, 0.7171], ["N", 0.3076, 0.9562, 0.9606], ["O", 0.3009, 0.6154, 0.8626], ["La", 0.318, 0.8489, 0.6171], ["N", 0.6098, 0.1323, 0.9799], ["La", 0.1871, 0.1556, 0.8176], ["O", 0.1217, 0.124, 0.4411], ["O", 0.8433, 0.3795, 0.8905], ["Hf", 0.0837, 0.0385, 0.5715], ["La", 0.3091, 0.9742, 0.5055], ["O", 0.1174, 0.6152, 0.4465], ["O", 0.2588, 0.2975, 0.4699], ["La", 0.8182, 0.1496, 0.8815], ["La", 0.1523, 0.6238, 0.6791], ["O", 0.4872, 0.8336, 0.887], ["O", 0.8362, 0.2645, 0.7138], ["N", 0.2468, 0.4918, 0.9444], ["O", 0.6787, 0.2936, 0.637], ["La", 0.8323, 0.6205, 0.7213], ["O", 0.6764, 0.5881, 0.7728], ["O", 0.281, 0.4666, 0.6974], ["O", 0.9667, 0.4914, 0.7594], ["O", 0.9565, 0.956, 0.4634], ["La", 0.1254, 0.6621, 0.5389], ["La", 0.0273, 0.2879, 0.5101], ["O", 0.7131, 0.5792, 0.5561], ["O", 0.9657, 0.9688, 0.6222], ["O", 0.4775, 0.9253, 0.4673], ["O", 0.1805, 0.725, 0.748], ["La", 0.3592, 0.9114, 0.746], ["La", 0.499, 0.6443, 0.8388], ["O", 0.1068, 0.6339, 0.9869], ["O", 0.5616, 0.2905, 0.5443], ["O", 0.2617, 0.7584, 0.4833]]}, "definitions": "The barrier for holes is the channel's valence edge less the insulator's, and that for electrons is the insulator's conduction edge less the channel's. By our own rule, the glass's valence edge passes over one filled level for every 20 anions, which in oxides usually puts it 0.2 to 0.7 eV under the highest, and with nitrogen can put it further. Its conduction edge passes over up to as many empty levels that are spread over fewer than ten atoms.", "run_times": ["r²SCAN and HSE06 on the channel's crystal in our DFT code (8 atoms): 26 s on 16 vCPUs (Intel Xeon).", "melt, quench and vibrations of the glass with PET-MAD, 6 runs (91 atoms): 1,690 to 2,629 s each on 4 vCPUs (AMD EPYC).", "r²SCAN relaxation of the glass in our DFT code, 6 runs (91 atoms): 607 to 926 s each on 16 vCPUs (AMD EPYC, Intel Xeon).", "levels of the glass in our DFT code, once with HSE06 and twice with dielectric-dependent PBE0, 6 runs (91 atoms): 350 to 591 s each on 16 vCPUs (AMD EPYC, Intel Xeon).", "melt and quench of the insulator on the channel with PET-MAD, 10 runs (204 atoms): 463 to 1,085 s each on 16 vCPUs (AMD EPYC, Intel Xeon).", "r²SCAN relaxation of the stack in our DFT code, 10 runs (204 atoms): 148 to 405 s each on 16 vCPUs (AMD EPYC, Intel Xeon)."]}